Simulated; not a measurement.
{"material": "amorphous Si₇₄B₂₆ oxynitride with 68% N", "family": "silicate glasses and oxynitrides", "design": {"base": "Si", "second": "B", "second_percent": 26, "third": null, "third_percent": 0, "fourth": null, "fourth_percent": 0, "nitrogen": 68}, "nominal_atomic_percent": {"B": 10.85, "N": 39.61, "O": 18.64, "Si": 30.89}, "method": "One cell of this glass, which learned potentials quenched from the melt and DFT then relaxed. One cell's values scatter about the glass's. Springs kept the hot anions from pairing. So fast a quench leaves more disorder than a real glass has, and the composition may really crystallise or unmix. VASP then calculated the cells in r²SCAN+rVV10 at one k-point, without spin. A cell counts as relaxed if no force is over 0.15 eV/Å. A learned potential proposes how the ions follow a strain or a field, and directions in which it slides are pinned. That can leave one cell's modulus a fifth too high. The moduli are Voigt's averages, an upper bound. Neighbours are counted within 1.32 times the cation's usual distance to its three nearest anions, and their means are over the cations. The mean bond length averages each kind of bond's median. The formation energy is from the elements' crystals and molecules, whose runs had their own cutoff and k-meshes, with no correction. The electrons' responses are plain r²SCAN's. The spectrum is of independent electrons on a finer mesh, with the empty bands raised by HSE06's shift. Tauc's line is fitted where α is 30,000 to 200,000 per cm, and no gap is given where it ends well below the cells' lowest transitions. The index is at 633 nm, from ε∞ in a finite field, with that spectrum's dispersion.", "check_against_measurements": {"summary": "Against measurements on dense films and bulk glasses of oxides and oxynitrides, this method's mean error, and its root-mean-square error in a change, were: density 1% low and 5% (45 cases); Young's modulus 18% low and 21% (29 cases); index 1% high and 3% (34 cases); dielectric constant κ 3% low and 37% (76 cases); Tauc gap 13% low and 23% (31 cases, and 1 with no value). Over amorphous materials of all sorts, they were 1% high and 2% for 50 bond lengths, and 1% high and 13% for 53 coordination numbers. No formation energy or thermal conductivity was compared.", "properties": {"density": {"bar": "met", "least_change_taken_as_resolved": "12%"}, "Young's modulus": {"bar": "missed, with an error in a change of 21% (23% among films), against a bar of 11% and 64% for predicting no change", "least_change_taken_as_resolved": "26%"}, "refractive index": {"bar": "missed, with an error in a change of 4.1% among films, against a bar of 3.5% and 19% for predicting no change", "least_change_taken_as_resolved": "7%"}, "dielectric constant κ": {"bar": "missed, with an error in a change of 37% (45% among films), against a bar of 15% and 90% for predicting no change", "least_change_taken_as_resolved": "57%"}, "Tauc gap": {"bar": "missed, with an error in a change of 23%, against a bar of 9% and 39% for predicting no change", "least_change_taken_as_resolved": "26%"}, "mean bond length": {"bar": "missed, with an error in a change of 2.7% among films, against a bar of 2% and 22% for predicting no change", "least_change_taken_as_resolved": "4%"}, "mean coordination number": {"bar": "missed, with an error in a change of 13% (15% among films), against a bar of 10% and 69% for predicting no change", "least_change_taken_as_resolved": "17%"}}}, "caution": "Some of these results are doubtful; see the notes after them.", "atoms_in_the_cell": {"B": 11, "N": 39, "O": 18, "Si": 30}, "density_g_per_cm3": 2.762, "youngs_modulus_gpa": 187.012, "mean_coordination": 3.659, "mean_bond_length_angstrom": 1.653, "formation_energy_ev_per_atom": -1.514, "static_dielectric_constant": 6.48, "refractive_index": 1.866, "tauc_gap_ev": 5.113, "bulk_modulus_gpa": 134.547, "shear_modulus_gpa": 73.723, "electronic_dielectric_constant": 3.4, "hse06_gap_between_levels_at_gamma_ev": 5.036, "failures": [], "structure_from_the_learned_potential": {"cubic_cell_side_angstrom": 10.265, "positions_angstrom": {"B": [[7.054, 8.989, 8.398], [7.96, 5.298, 2.232], [7.63, 1.405, 2.468], [8.534, 0.802, 4.683], [5.663, 2.681, 1.562], [9.397, 6.961, 5.163], [5.317, 9.793, 7.012], [5.914, 9.069, 2.414], [3.962, 6.686, 9.603], [0.266, 1.837, 0.242], [2.256, 0.793, 5.447]], "N": [[8.788, 4.201, 2.722], [5.208, 2.594, 7.67], [2.573, 0.976, 3.913], [3.023, 9.975, 1.175], [1.73, 9.751, 5.821], [0.574, 8.689, 10.232], [6.852, 7.758, 7.676], [0.327, 1.5, 9.019], [2.674, 2.957, 8.787], [2.519, 1.67, 6.624], [9.122, 6.66, 8.804], [0.841, 4.999, 9.97], [9.532, 3.979, 7.758], [3.397, 5.642, 8.733], [5.923, 9.452, 1.108], [9.355, 0.129, 5.368], [4.742, 1.635, 2.123], [2.818, 4.98, 0.986], [1.055, 5.613, 7.259], [3.421, 3.574, 3.449], [9.579, 5.53, 5.028], [7.613, 5.024, 0.851], [5.429, 6.546, 5.134], [3.33, 4.365, 6.311], [7.347, 6.272, 3.038], [4.605, 5.97, 2.846], [7.663, 1.583, 3.921], [8.144, 7.717, 5.04], [8.649, 8.266, 1.907], [0.869, 3.647, 5.006], [8.055, 9.109, 9.514], [5.155, 3.913, 1.029], [6.31, 8.816, 3.604], [6.618, 4.897, 8.68], [7.531, 2.255, 8.571], [9.434, 2.767, 0.251], [6.268, 10.114, 7.947], [7.038, 2.399, 1.61], [4.424, 9.563, 6.161]], "O": [[6.225, 4.029, 3.885], [5.166, 6.456, 10.255], [8.288, 0.424, 1.795], [1.012, 1.445, 1.344], [7.207, 3.202, 6.091], [3.304, 7.897, 9.752], [0.802, 9.427, 2.616], [10.039, 8.996, 7.611], [0.953, 4.52, 2.621], [0.216, 7.754, 5.364], [0.758, 6.875, 1.887], [3.331, 8.229, 4.194], [2.541, 5.861, 4.482], [5.046, 1.125, 9.876], [5.098, 1.915, 4.795], [2.468, 10.247, 8.827], [3.049, 7.336, 6.65], [7.527, 5.748, 6.568]], "Si": [[3.902, 6.734, 4.194], [7.733, 9.405, 0.909], [6.073, 5.066, 0.073], [6.029, 1.41, 8.626], [0.098, 4.579, 6.268], [9.214, 2.588, 8.784], [7.715, 7.88, 3.38], [3.959, 4.574, 2.114], [3.574, 2.957, 7.263], [0.101, 8.329, 1.629], [3.953, 1.971, 3.6], [10.098, 4.462, 3.79], [1.892, 1.437, 8.304], [4.6, 0.385, 0.973], [2.303, 9.156, 10.026], [2.747, 5.821, 7.156], [9.59, 8.366, 9.022], [6.532, 2.691, 4.724], [2.507, 4.455, 9.635], [6.697, 3.494, 7.634], [2.514, 4.241, 4.762], [7.574, 6.237, 8.13], [1.219, 5.427, 1.322], [8.316, 3.488, 1.238], [6.81, 7.131, 5.996], [6.0, 5.626, 3.783], [3.073, 8.706, 5.749], [10.257, 5.382, 8.592], [1.859, 0.371, 2.348], [0.124, 9.26, 6.027]]}}, "structure_relaxed_by_dft": {"cubic_cell_side_angstrom": 10.259, "positions_angstrom": {"B": [[7.05, 8.979, 8.4], [7.957, 5.296, 2.241], [7.619, 1.398, 2.459], [8.541, 0.817, 4.697], [5.661, 2.668, 1.547], [9.387, 6.97, 5.172], [5.309, 9.784, 7.003], [5.868, 9.05, 2.4], [3.965, 6.691, 9.596], [0.259, 1.831, 0.235], [2.259, 0.802, 5.442]], "N": [[8.787, 4.192, 2.726], [5.206, 2.598, 7.663], [2.573, 0.972, 3.907], [3.015, 9.96, 1.181], [1.74, 9.749, 5.816], [0.57, 8.68, 10.238], [6.844, 7.749, 7.682], [0.316, 1.496, 8.995], [2.668, 2.963, 8.782], [2.527, 1.671, 6.626], [9.114, 6.654, 8.802], [0.846, 5.01, 9.966], [9.513, 3.981, 7.756], [3.402, 5.646, 8.73], [5.91, 9.432, 1.088], [9.375, 0.185, 5.414], [4.744, 1.619, 2.116], [2.816, 4.999, 0.994], [1.057, 5.6, 7.263], [3.421, 3.567, 3.442], [9.593, 5.542, 5.016], [7.605, 5.027, 0.857], [5.43, 6.551, 5.134], [3.324, 4.369, 6.303], [7.354, 6.258, 3.059], [4.612, 5.954, 2.854], [7.661, 1.575, 3.915], [8.138, 7.733, 5.045], [8.634, 8.266, 1.908], [0.868, 3.637, 5.004], [8.05, 9.109, 9.51], [5.14, 3.896, 1.007], [6.315, 8.837, 3.58], [6.613, 4.888, 8.674], [7.521, 2.247, 8.577], [9.435, 2.783, 0.242], [6.261, 10.101, 7.943], [7.033, 2.405, 1.621], [4.438, 9.56, 6.124]], "O": [[6.224, 4.017, 3.878], [5.171, 6.454, 10.256], [8.292, 0.435, 1.768], [1.005, 1.438, 1.342], [7.213, 3.188, 6.089], [3.314, 7.906, 9.73], [0.799, 9.414, 2.626], [10.041, 8.985, 7.616], [0.955, 4.504, 2.618], [0.214, 7.761, 5.373], [0.734, 6.861, 1.912], [3.329, 8.22, 4.176], [2.53, 5.855, 4.465], [5.028, 1.135, 9.864], [5.088, 1.921, 4.801], [2.466, 10.244, 8.832], [3.049, 7.334, 6.64], [7.536, 5.748, 6.557]], "Si": [[3.903, 6.723, 4.192], [7.717, 9.401, 0.911], [6.066, 5.056, 0.072], [6.015, 1.404, 8.613], [0.097, 4.58, 6.263], [9.204, 2.584, 8.779], [7.696, 7.879, 3.386], [3.964, 4.568, 2.11], [3.571, 2.963, 7.258], [0.09, 8.321, 1.638], [3.957, 1.962, 3.589], [10.094, 4.457, 3.788], [1.892, 1.437, 8.3], [4.599, 0.371, 0.964], [2.298, 9.148, 10.029], [2.748, 5.82, 7.153], [9.58, 8.359, 9.024], [6.534, 2.68, 4.718], [2.515, 4.463, 9.635], [6.698, 3.491, 7.631], [2.51, 4.235, 4.749], [7.573, 6.228, 8.126], [1.215, 5.427, 1.328], [8.314, 3.489, 1.239], [6.808, 7.14, 5.997], [6.002, 5.616, 3.796], [3.077, 8.702, 5.735], [10.249, 5.377, 8.593], [1.854, 0.369, 2.35], [0.138, 9.267, 6.038]]}}, "notes_on_the_results": {"known_limit": "Over the 6 cells of amorphous Si₇₄B₂₆ oxynitride with 68% N, 6 of the 64 B atoms have only two neighbours. The learned potential's fast quench often leaves such atoms, so boron's coordination here, and the properties that depend on it, needn't be a real glass's."}, "run_times": ["melt and quench on the learned potential PET-MAD-S 1.6 (with VASP's single points, to correct its pressure), 6 runs (96 to 103 atoms): 6,808 to 9,108 s each on 4 vCPUs (AMD EPYC).", "r²SCAN+rVV10 relaxation in VASP, 6 runs (96 to 103 atoms): 149 to 1,116 s each on 16 vCPUs (AMD EPYC, Intel Xeon).", "r²SCAN response to a field in VASP, 4 runs (96 to 103 atoms): 939 to 1,184 s each on 16 vCPUs (AMD EPYC).", "r²SCAN+rVV10 force constants in VASP, 4 runs (96 to 103 atoms): 453 to 529 s each on 16 vCPUs (AMD EPYC, Intel Xeon).", "r²SCAN+rVV10 elastic constants in VASP, 6 runs (96 to 103 atoms): 431 to 1,840 s each on 16 vCPUs (AMD EPYC, Intel Xeon).", "HSE06 levels in VASP, 4 runs (96 to 103 atoms): 59 to 147 s each on 16 vCPUs (AMD EPYC, Intel Xeon).", "r²SCAN optical spectrum in VASP, 4 runs (96 to 103 atoms): 462 to 600 s each on 16 vCPUs (AMD EPYC)."]}